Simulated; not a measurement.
{"material": "Hf0.5Zr0.5O2 with Y on 6.25% of the cation sites, Ge on 3.12% of the cation sites and compensating vacancies on 1.56% of the O sites, stress-free", "series": ["Hf0.5Zr0.5O2 with 2 X on cation sites, 1 Ge on cation sites and 1 anion vacancy, in a cell of 32 formula units, stress-free: the element X changes", "Hf0.5Zr0.5O2 with 2 Y on cation sites, 1 X on cation sites and 1 anion vacancy, in a cell of 32 formula units, stress-free: the element X changes", "Fluorite oxides with 2 Y on cation sites, 1 Ge on cation sites and 1 anion vacancy, in a cell of 32 formula units, stress-free: the host changes", "Hf0.5Zr0.5O2 with 2n Y on cation sites, n Ge on cation sites and n anion vacancies, in a cell of 32 formula units, stress-free: the number n changes"], "method": "Plane-wave PAW DFT in our DFT code, with static nuclei, in a neutral periodic cell of 32 formula units, Zr15Hf14Y2GeO63. Structures were searched with the learned potential PET-MAD, which also proposed the steps, and relaxed on r²SCAN+rVV10's forces at the k-point (¼, ¼, ¼). Values in r²SCAN, PBEsol and LDA are each relaxed again in that functional, on its own lattice, and HSE06's are single points on the r²SCAN+rVV10 structures. Energies, gaps and charges are taken on four k-points that include Γ, after a search for lower electronic states, which also tries spin in the main method, and in the others if the gap is narrow. A gap is between the last filled and the first empty level there, a defect's included. The smooth cutoff is centred at 570 eV, or 510 eV in HSE06. The cell's edges are free and its angles held. The polar phase's long axis is a, its polar and spacer layers alternate along b, and its polar axis is c. Space groups are those of the pure oxides. The starting state was tested for a plateau by relaxing its atoms further, towards 0.001 eV/Å, and then its cell if they moved, and any fall of over 0.5 meV per formula unit was kept. The reversed states and any minimum on a route weren't tested so. The cations are in one fixed quasi-random arrangement. Coordinations are Hoppe's effective ones, with their weighted bond lengths. The dopants' and vacancies' sites aren't searched again in the reversed state, so it can differ in energy. Uniform reversal is a climbing elastic band on which the rows of anions along c are held in step, as is the ions' net shift along a and b. The atoms are otherwise free. A barrier is its top over the starting state. That top wasn't tested for a second unstable direction, so a lower way may lie beside it. The polarisation is half the charge that a reversal moves along c, by Berry phases. Those phases, and the images' and the reversed state's energies, are at (¼, ¼, ¼). The steepest slope is the field along c at which the band's own path would run downhill throughout. Nothing is relaxed in a field, so it only estimates the intrinsic coercive field. Real films switch by nuclei and moving walls, at lower fields. The free path holds no atoms, and its barrier depends on the cell's size. It was searched with PET-MAD, on which its way between the saddles rests. The other methods have only the saddle that is highest in the main one.", "known_errors": ["The checks against measurements give mean differences, for r²SCAN+rVV10 unless another method is named. Our marks were set beforehand. A value's is in brackets, and changes between compositions or stresses have to be within 50% of their size, with 80% going the right way.", "The polarisation by the tetragonal route, against spontaneous ones inferred from Y-doped HfO2 films: 12% off on 3 values (mark 20%). This met our marks.", "That polarisation, against √3 times the remanent one of (111) HfO2 films with Ce, Y or Zr: 2.1 times as large on 5 values (mark 20%); the changes are 46% off; 2 of 2 go the right way. This missed our marks. A remanent value counts only the part of a film that is polar and switches.", "The steepest slope of a uniform reversal's energy against its polarisation, on the route where it's least, against the coercive fields along c of (111) HfO2 films with Ce, Y or Zr: 7.7 times as large on 5 values (mark 50%). This missed our marks. Films switch by nuclei and moving walls.", "Barriers have no measured values. Other dopants weren't checked, nor the effects of vacancies or strain.", "VASP's r²SCAN+rVV10 differs by 4% on 22 barriers (of 74 meV per formula unit on average).", "In undoped crystals, on 24 barriers (of 106 meV per formula unit on average), the differences from the RPA are 5% for r²SCAN+rVV10, 7% for r²SCAN, 5% for PBEsol, 9% for LDA and 12% for HSE06.", "The free path is searched twice, the second time harder, and the lower sound one is kept. ", "Our DFT code warns that the Berry phases' mesh is coarse, but 2×2×4 k-points changed 15 polarisations by 0.3% at most.", "Another quasi-random arrangement of the dopants changed 48 uniform barriers by 11% on average, and 37 meV per formula unit at most."], "starting_state": {"r²SCAN+rVV10": {"a_b_c_A": [5.253, 5.058, 5.088], "volume_per_cation_site_A3": 33.79, "by_element": {"Y": {"coordination": 6.7, "bond_A": 2.264, "bader_charge_e": 2.25}, "Hf": {"coordination": 6.6, "bond_A": 2.128, "bader_charge_e": 2.73}, "Zr": {"coordination": 6.6, "bond_A": 2.14, "bader_charge_e": 2.69}, "Ge": {"coordination": 4.0, "bond_A": 1.809, "bader_charge_e": 2.48}, "O": {"coordination": 3.3, "bond_A": 2.121, "bader_charge_e": -1.36}}, "mean_anion_shifts_from_fluorite_A": {"tetragonal_along_a": 0.335, "polar_along_c": 0.251, "antipolar_along_c": 0.24}}, "gap_eV": {"r²SCAN+rVV10": 4.07, "HSE06": 5.18}}, "uniform_reversal": {"by the tetragonal structure": {"motion": "The threefold oxygens go back through their fluorite sites, and the same layers end polar.", "barrier_meV_per_formula_unit": {"r²SCAN+rVV10": 42.1, "r²SCAN": 42.1, "PBEsol": 40.1, "HSE06": 41.4}, "polarisation_uC_per_cm2": {"r²SCAN+rVV10": 45.3, "r²SCAN": 43.6, "PBEsol": 46.5, "LDA": 48.2}, "steepest_slope_as_a_field_there_and_back_MV_per_cm": {"r²SCAN+rVV10": [8.3, 6.2], "r²SCAN": [8.3, 6.0], "PBEsol": [8.5, 6.4], "LDA": [10.0, 7.0]}, "reversed_state's_energy_meV_per_formula_unit": {"r²SCAN": 25.3, "PBEsol": 22.9, "LDA": 24.5}, "r²SCAN+rVV10": {"band": "It began as a straight one by the undistorted tetragonal structure, since a band by way of the relaxed tetragonal minimum was higher.", "anions'_mean_travel_against_the_cations_A": 0.493, "effective_charge_of_an_anion_over_that_travel_e": -1.97, "images": {"charge_switched_uC_per_cm2": [0.0, 6.0, 12.1, 18.8, 26.5, 35.1, 46.8, 56.5, 64.9, 71.5, 79.0, 85.0, 90.5], "energy_meV_per_formula_unit": [0.0, 4.8, 15.2, 23.7, 23.8, 16.5, 14.0, 25.9, 38.3, 42.1, 36.9, 29.3], "largest_force_left_eV_per_A": 0.03}}, "top": {"r²SCAN+rVV10": {"a_b_c_A": [5.229, 5.08, 5.086], "volume_per_cation_site_A3": 33.77, "by_element": {"Y": {"coordination": 7.0, "bond_A": 2.286, "bader_charge_e": 2.26}, "Hf": {"coordination": 6.3, "bond_A": 2.122, "bader_charge_e": 2.73}, "Zr": {"coordination": 6.3, "bond_A": 2.135, "bader_charge_e": 2.69}, "Ge": {"coordination": 4.8, "bond_A": 1.872, "bader_charge_e": 2.5}, "O": {"coordination": 3.2, "bond_A": 2.122, "bader_charge_e": -1.36}}, "mean_anion_shifts_from_fluorite_A": {"tetragonal_along_a": 0.295, "polar_along_c": -0.13, "antipolar_along_c": -0.109}}, "gap_eV": {"r²SCAN+rVV10": 4.1, "HSE06": 5.22}}}, "with the layers changing roles": {"motion": "The spacer layers turn polar as the polar ones turn into spacers. Halfway is the Pbcn structure, or the tetragonal one where the antipolar shift vanishes.", "barrier_meV_per_formula_unit": {"r²SCAN+rVV10": 39.5, "r²SCAN": 38.0, "PBEsol": 38.4, "HSE06": 36.2}, "polarisation_uC_per_cm2": {"r²SCAN+rVV10": 45.8, "r²SCAN": 44.2, "PBEsol": 46.9, "LDA": 48.8}, "steepest_slope_as_a_field_there_and_back_MV_per_cm": {"r²SCAN+rVV10": [8.3, 6.5], "r²SCAN": [8.0, 5.6], "PBEsol": [8.2, 6.9], "LDA": [9.1, 7.1]}, "reversed_state's_energy_meV_per_formula_unit": {"r²SCAN+rVV10": 22.6, "r²SCAN": 22.0, "PBEsol": 20.8, "LDA": 23.5}, "antipolar_shift_near_halfway_A": {"r²SCAN+rVV10": 0.02, "r²SCAN": 0.02, "PBEsol": 0.02, "LDA": 0.01}, "r²SCAN+rVV10": {"anions'_mean_travel_against_the_cations_A": 0.501, "effective_charge_of_an_anion_over_that_travel_e": -1.96, "images": {"charge_switched_uC_per_cm2": [0.0, 3.3, 7.6, 11.8, 17.7, 23.7, 32.2, 42.7, 52.9, 61.7, 68.1, 72.6, 80.3, 86.6, 91.7], "energy_meV_per_formula_unit": [0.0, 1.8, 7.4, 14.9, 22.5, 24.5, 19.4, 12.4, 19.1, 30.9, 37.8, 39.4, 35.0, 26.6, 22.6], "largest_force_left_eV_per_A": 0.05}}, "top": {"r²SCAN+rVV10": {"a_b_c_A": [5.239, 5.087, 5.089], "volume_per_cation_site_A3": 33.9, "by_element": {"Y": {"coordination": 6.9, "bond_A": 2.279, "bader_charge_e": 2.26}, "Hf": {"coordination": 6.4, "bond_A": 2.122, "bader_charge_e": 2.73}, "Zr": {"coordination": 6.3, "bond_A": 2.131, "bader_charge_e": 2.69}, "Ge": {"coordination": 4.0, "bond_A": 1.811, "bader_charge_e": 2.46}, "O": {"coordination": 3.1, "bond_A": 2.114, "bader_charge_e": -1.36}}, "mean_anion_shifts_from_fluorite_A": {"tetragonal_along_a": 0.302, "polar_along_c": -0.139, "antipolar_along_c": 0.132}}, "gap_eV": {"r²SCAN+rVV10": 4.14, "HSE06": 5.25}}}, "across the cation planes": {"motion": "The threefold oxygens go on through a plane of cations, by the Pbcm structure. That moves charge the opposite way to the other two routes.", "barrier_meV_per_formula_unit": {"r²SCAN+rVV10": 140.7, "r²SCAN": 152.9, "PBEsol": 140.5, "LDA": 137.0, "HSE06": 170.6}, "polarisation_uC_per_cm2": {"r²SCAN+rVV10": 69.6, "r²SCAN": 70.5, "PBEsol": 69.0, "LDA": 69.2}, "steepest_slope_as_a_field_there_and_back_MV_per_cm": {"r²SCAN+rVV10": [17.3, 17.7], "r²SCAN": [17.9, 18.9], "PBEsol": [18.8, 17.9], "LDA": [19.7]}, "reversed_state's_energy_meV_per_formula_unit": {"r²SCAN+rVV10": 9.1, "r²SCAN": 9.3, "PBEsol": 7.3, "LDA": 7.5}, "r²SCAN+rVV10": {"anions'_mean_travel_against_the_cations_A": 0.74, "effective_charge_of_an_anion_over_that_travel_e": -2.02, "images": {"charge_switched_uC_per_cm2": [0.0, 7.2, 18.0, 31.6, 50.8, 74.6, 92.6, 108.4, 121.7, 131.6, 139.3], "energy_meV_per_formula_unit": [0.0, 9.6, 47.1, 86.4, 122.5, 140.7, 127.6, 94.1, 53.7, 9.1], "largest_force_left_eV_per_A": 0.04}}, "top": {"r²SCAN+rVV10": {"a_b_c_A": [5.272, 5.0, 5.007], "volume_per_cation_site_A3": 33.0, "by_element": {"Y": {"coordination": 6.6, "bond_A": 2.269, "bader_charge_e": 2.24}, "Hf": {"coordination": 6.1, "bond_A": 2.115, "bader_charge_e": 2.71}, "Zr": {"coordination": 6.2, "bond_A": 2.132, "bader_charge_e": 2.67}, "Ge": {"coordination": 4.8, "bond_A": 1.847, "bader_charge_e": 2.48}, "O": {"coordination": 3.1, "bond_A": 2.106, "bader_charge_e": -1.35}}, "mean_anion_shifts_from_fluorite_A": {"tetragonal_along_a": 0.371, "polar_along_c": 0.637, "antipolar_along_c": 0.635}}, "gap_eV": {"r²SCAN+rVV10": 3.91, "HSE06": 5.02}}}}, "easiest_uniform_route": {"r²SCAN+rVV10": "with the layers changing roles", "r²SCAN": "with the layers changing roles", "PBEsol": "with the layers changing roles or by the tetragonal structure (within 2 meV)", "HSE06": "with the layers changing roles"}, "lowest_free_path_found": {"search": "PET-MAD relaxed 14 paths, towards 3 reversed states. The one that was kept, by its r²SCAN+rVV10 top, began as the route with the layers changing roles, taken as a moving front. It has 2 high summits in PET-MAD, of which r²SCAN+rVV10 refined 1.", "barrier_meV_per_formula_unit": {"r²SCAN+rVV10": 32.0, "PBEsol": 30.6, "LDA": 31.5, "HSE06": 28.7}, "r²SCAN+rVV10": {"barrier_eV_per_cell": 1.02, "barrier_over_the_lowest_uniform_one": 0.81, "rows_of_oxygen_at_the_top": {"under a fifth of the way": 0, "on their way": 5, "over four fifths of the way": 11}}, "top": {"r²SCAN+rVV10": {"a_b_c_A": [5.238, 5.083, 5.091], "volume_per_cation_site_A3": 33.89, "by_element": {"Y": {"coordination": 6.8, "bond_A": 2.27, "bader_charge_e": 2.25}, "Hf": {"coordination": 6.5, "bond_A": 2.128, "bader_charge_e": 2.73}, "Zr": {"coordination": 6.3, "bond_A": 2.133, "bader_charge_e": 2.69}, "Ge": {"coordination": 4.0, "bond_A": 1.806, "bader_charge_e": 2.48}, "O": {"coordination": 3.2, "bond_A": 2.117, "bader_charge_e": -1.36}}, "mean_anion_shifts_from_fluorite_A": {"tetragonal_along_a": 0.309, "polar_along_c": -0.169, "antipolar_along_c": 0.162}}, "gap_eV": {"r²SCAN+rVV10": 4.17, "HSE06": 5.28}}}, "changes": {"from": "Hf0.5Zr0.5O2, stress-free", "the barrier to uniform reversal by the tetragonal structure, in meV per formula unit": {"r²SCAN+rVV10": -20.1, "r²SCAN": -19.0, "PBEsol": -19.1, "HSE06": -18.0, "methods_agree_on_the_sign": "yes"}, "the barrier to uniform reversal with the layers changing roles, in meV per formula unit": "Not compared, as the two cases' bands pass by different structures halfway.", "the barrier to uniform reversal across the cation planes, in meV per formula unit": {"r²SCAN+rVV10": -7.5, "r²SCAN": -8.9, "PBEsol": -11.9, "LDA": -11.3, "HSE06": -10.9, "methods_agree_on_the_sign": "yes"}, "the barrier on the lowest free path found, in meV per formula unit": {"methods_agree_on_the_sign": "yes", "note": "The two paths lead to different reversed states, by different routes, which the methods can rank differently."}, "the polarisation that reverses by the tetragonal structure, in μC/cm²": {"r²SCAN+rVV10": -8.5, "r²SCAN": -8.4, "PBEsol": -8.0, "LDA": -8.5, "methods_agree_on_the_sign": "yes"}, "the polarisation that reverses across the cation planes, in μC/cm²": {"r²SCAN+rVV10": 2.3, "r²SCAN": 2.0, "PBEsol": 2.0, "LDA": 2.5, "methods_agree_on_the_sign": "yes"}}, "r²SCAN+rVV10_structure_at_the_top_with_the_layers_changing_roles": {"cell_A": [[10.478, 0.0, 0.0], [0.0, 10.173, 0.0], [0.0, 0.0, 10.178]], "fractional_positions": {"Y": "0.0041 0.0029 0.0197; 0.5052 0.4939 0.5239", "Hf": "0.0165 0.9971 0.5310; 0.9899 0.2564 0.7720; 0.0127 0.5052 0.5243; 0.9905 0.7662 0.2823; 0.2650 0.2505 0.5242; 0.2533 0.7454 0.5175; 0.4946 0.2515 0.2791; 0.4942 0.2559 0.7764; 0.5120 0.4971 0.0293; 0.4960 0.7512 0.2746; 0.7352 0.9936 0.7785; 0.7631 0.2567 0.0291; 0.7616 0.2582 0.5331; 0.7594 0.7609 0.0326", "Zr": "0.9841 0.2514 0.2813; 0.9882 0.5184 0.0053; 0.9865 0.7613 0.7750; 0.2377 0.0033 0.2728; 0.2433 0.9897 0.7743; 0.2664 0.2486 0.0133; 0.2436 0.4969 0.7795; 0.2606 0.7573 0.0320; 0.5100 0.9958 0.0263; 0.5039 0.9933 0.5237; 0.4879 0.7514 0.7735; 0.7411 0.0004 0.2794; 0.7440 0.4976 0.2802; 0.7368 0.4926 0.7777; 0.7589 0.7577 0.5289", "Ge": "0.2473 0.4997 0.2624", "O": "0.1556 0.1414 0.1387; 0.0876 0.1224 0.3840; 0.1765 0.0945 0.6150; 0.0987 0.1206 0.8625; 0.1486 0.3852 0.3527; 0.1072 0.3534 0.6348; 0.1380 0.3751 0.9194; 0.1642 0.5798 0.1278; 0.0873 0.6382 0.3928; 0.1711 0.5922 0.6178; 0.0843 0.6105 0.8602; 0.1157 0.8601 0.1545; 0.1465 0.8822 0.4040; 0.1083 0.8551 0.6475; 0.1423 0.8631 0.8985; 0.4147 0.1480 0.1233; 0.3430 0.1200 0.3838; 0.4209 0.1460 0.6226; 0.3442 0.1354 0.8742; 0.3458 0.3942 0.1578; 0.3946 0.3561 0.4067; 0.3535 0.3754 0.6599; 0.3963 0.3809 0.9055; 0.4206 0.6508 0.1177; 0.3317 0.6161 0.3618; 0.4038 0.6481 0.6273; 0.3302 0.6390 0.8801; 0.3588 0.8937 0.1494; 0.3954 0.8593 0.4034; 0.3543 0.8860 0.6448; 0.3905 0.8797 0.9014; 0.6644 0.1067 0.1206; 0.5838 0.1032 0.3711; 0.6725 0.1029 0.6198; 0.5852 0.1037 0.8701; 0.6079 0.3631 0.1504; 0.6507 0.3591 0.3958; 0.6165 0.3570 0.6550; 0.6418 0.3622 0.9033; 0.6725 0.6019 0.1178; 0.5923 0.6100 0.3654; 0.6675 0.6161 0.6336; 0.5789 0.6014 0.8728; 0.6078 0.8621 0.1497; 0.6455 0.8655 0.3997; 0.6047 0.8674 0.6518; 0.6399 0.8613 0.9019; 0.9053 0.1537 0.1308; 0.8335 0.1512 0.3734; 0.9219 0.1483 0.6199; 0.8378 0.1387 0.8748; 0.8722 0.3958 0.1453; 0.8980 0.3906 0.4011; 0.8606 0.3913 0.6491; 0.8886 0.3796 0.8959; 0.9219 0.6589 0.1251; 0.8373 0.6481 0.3740; 0.9172 0.6450 0.6252; 0.8405 0.6283 0.8907; 0.8536 0.8890 0.1542; 0.8960 0.8959 0.4017; 0.8588 0.8905 0.6496; 0.8805 0.8769 0.8967"}}, "run_times": ["tighter r²SCAN+rVV10 relaxations of the phases in our DFT code, 12 runs (95 atoms): 56 to 274 s each on 8 vCPUs (AMD EPYC, Intel Xeon).", "one route's r²SCAN+rVV10 relaxations and elastic bands in our DFT code, with starts and steps from PET-MAD, 4 runs (95 atoms): 1,027 to 2,528 s each on 8 vCPUs (AMD EPYC, Intel Xeon).", "a search for paths with PET-MAD, and its r²SCAN+rVV10 saddles in our DFT code, 2 runs (95 atoms): 1,700 to 2,436 s each on 16 vCPUs (Intel Xeon).", "r²SCAN+rVV10 single points in our DFT code, with a search for lower electronic states and Bader charges (95 atoms): 5,405 s on 8 vCPUs (Intel Xeon).", "the phases, bands and saddle relaxed again in r²SCAN, in our DFT code, with steps from PET-MAD (95 atoms): 2,032 s on 8 vCPUs (Intel Xeon).", "tighter r²SCAN relaxations of the phases in our DFT code (95 atoms): 562 s on 8 vCPUs (Intel Xeon).", "r²SCAN single points in our DFT code, with a search for lower electronic states (95 atoms): 1,183 s on 8 vCPUs (Intel Xeon).", "the phases, bands and saddle relaxed again in PBEsol, in our DFT code, with steps from PET-MAD (95 atoms): 1,329 s on 8 vCPUs (Intel Xeon).", "tighter PBEsol relaxations of the phases in our DFT code (95 atoms): 214 s on 8 vCPUs (Intel Xeon).", "PBEsol single points in our DFT code, with a search for lower electronic states (95 atoms): 231 s on 8 vCPUs (Intel Xeon).", "the phases, bands and saddle relaxed again in LDA, in our DFT code, with steps from PET-MAD (95 atoms): 1,503 s on 8 vCPUs (Intel Xeon).", "tighter LDA relaxations of the phases in our DFT code (95 atoms): 174 s on 8 vCPUs (Intel Xeon).", "LDA single points in our DFT code, with a search for lower electronic states (95 atoms): 379 s on 8 vCPUs (Intel Xeon).", "HSE06 single points in our DFT code, with a search for lower electronic states (95 atoms): 6,151 s on 16 vCPUs (Intel Xeon).", "r²SCAN+rVV10 single points in our DFT code, with a search for lower electronic states and Berry phases (95 atoms): 2,168 s on 16 vCPUs (Intel Xeon).", "r²SCAN single points in our DFT code, with a search for lower electronic states and Berry phases (95 atoms): 3,313 s on 8 vCPUs (Intel Xeon).", "PBEsol single points in our DFT code, with a search for lower electronic states and Berry phases (95 atoms): 1,076 s on 8 vCPUs (Intel Xeon).", "LDA single points in our DFT code, with a search for lower electronic states and Berry phases (95 atoms): 1,165 s on 8 vCPUs (Intel Xeon).", "r²SCAN+rVV10 single points in our DFT code, with a search for lower electronic states, 2 runs (95 atoms): 219 to 229 s each on 16 vCPUs (Intel Xeon)."]}